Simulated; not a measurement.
{"material": "Mo2GaC", "space_group": "P6_3/mmc (194)", "method": "Plane-wave PAW DFT in our DFT code, on a perfect, fully ordered crystal, which may really be disordered, or stable only at another pressure or temperature. The main method, r²SCAN, relaxed it at 0 K within its space group, and searched its primitive cell for a lower electronic or magnetic state. Its Fermi surface is in r²SCAN, PBEsol, LAK (the meta-GGA of Lebeda, Aschebrock and Kümmel), HSE06 and r²SCAN with spin–orbit coupling, all from that structure and any moments, with no further search. Spin–orbit coupling is left out unless it's named. The interpolated bands were cut into sheets at a row of energies, for a thermal mean at 295 K, and Chambers's formula was summed over the electrons' semiclassical orbits on them, without magnetic breakdown. Except in any section on phonons, the scattering isn't calculated. Every state is assumed to have either the same mean free path λ or the same relaxation time, whose size then cancels from the weak-field Hall coefficient.", "definitions": "The Hall tensor R is that of E = (R B) × J, and is negative for electrons. Its mean is a third of its trace. The Hall density is 1/|eR|, from that mean, and counts the carriers only for a single round pocket. ρλ is the resistivity times an equal path, and its mean is that of the mean conductivity. The Hall mobility is the size of the mean R over the mean resistivity, so in an anisotropic metal it mixes directions. It's left out where the anisotropy is extreme, or puts it above the mobility for every choice of axes. The ballistic conductance is per area of the named plane. x lies along a, y in the plane of a and b, and z at right angles to both.", "tests": "Our tests, as shares of a Hall tensor's largest component (or of 0.5e-10 m³/C, if that is more), for assumed scattering: in the main method, finer meshes and sheets moved about 4,000 metals' tensors at 0 K by a median 0.3%, about one in 100 by over 10%, and the worst by 56%. Our own sum over the triangles stands in for the orbits where the usual sheets failed, where ρλ differs over tenfold between directions, or where the tensors at 0 and 295 K lie very far apart. In PBEsol, VASP with BoltzTraP2 repeated 131 cells of up to 8 atoms within a median 2.5% for equal paths and 5% for equal times, though a tenth were over about 20% off, and the worst 73%. The finer settings moved the mean transverse magnetoresistance at 100 T nm by a median 0.3% of itself and up to 20%, where it's over 0.001%. HSE06's k-mesh is twice as coarse as the others', and neither it nor the phonons' meshes were tested.", "lab_check": "Our Hall coefficients missed their lab check, which was fixed beforehand for equal paths. In 15 nonmagnetic compounds at room temperature, two of them silicides and none an aluminide, the main method's differed from the measured ones by a median 59%, with one sign wrong, and 5 of 14 elements' signs were wrong too. For equal times the compounds' differed by 57%, with no sign wrong. With the phonons' own scattering they differed by 39%, with no sign wrong, in the 14 that gave a value. Most of the measurements are of films or were read off figures, and three doubtful ones were left out. Other studies of three of our worst misses, which we looked for only afterwards, differ from those used by up to tenfold and lie nearer to ours, so these figures may overstate our errors up to twofold.", "series": ["Crystals in P6_3/mmc with 2 C, 2 Ga and 4 X in the primitive cell: Hall coefficients"], "doubts": ["Some of these results are doubtful; see the notes after them."], "with_the_phonons'_scattering": {"method": "The linearised Boltzmann equation was solved at 295 K, at each functional's own 0 K lattice and without spin–orbit coupling, with harmonic phonons and their couplings from density-functional perturbation theory. It leaves out thermal expansion, anharmonicity, defects and all other scattering. The mean free path is ρλ over the resistivity, averaged over three axes.", "by_method": {"r²SCAN": {"Hall_coefficient_1e-10_m3_C": {"field along a": 0.259, "field along c": 1.61, "mean": 0.709}, "resistivity_uohm_cm": {"along a": 25.1, "along c": 74.3, "mean": 32.2}, "mean_free_path_nm": 2.78, "Hall_mobility_cm2_V_s": 2.2, "cell_lengths_A": [3.059, 3.059, 13.071]}}, "the_resistivity's_lab_check": "This method missed its lab check. At room temperature the main method differed from the measured phonon-limited resistivities of 10 compounds by a factor of 1.6 on average (7 too low). Studies of one compound can differ by 70%. It differed from 16 less certain values, most of which include defects' resistance, by a factor of 1.9 on average (15 too low)."}, "Hall_coefficient_at_295_K_for_assumed_scattering_1e-10_m3_C": {"r²SCAN": {"equal_mean_free_paths": {"field along a": -0.797, "field along c": 0.346, "mean": -0.416}, "equal_relaxation_times": {"field along a": -0.51, "field along c": 0.605, "mean": -0.139}}, "PBEsol": {"equal_mean_free_paths": {"field along a": -0.711, "field along c": 0.444, "mean": -0.326}, "equal_relaxation_times": {"field along a": -0.574, "field along c": 0.729, "mean": -0.14}}, "LAK": {"equal_mean_free_paths": {"field along a": -0.971, "field along c": 0.208, "mean": -0.578}, "equal_relaxation_times": {"field along a": -0.398, "field along c": 0.456, "mean": -0.114}}, "HSE06": {"equal_mean_free_paths": {"field along a": -1.31, "field along c": 0.039, "mean": -0.861}, "equal_relaxation_times": {"field along a": -0.442, "field along c": 0.345, "mean": -0.18}}, "r²SCAN with spin–orbit coupling": {"equal_mean_free_paths": {"field along a": -0.846, "field along c": 0.388, "mean": -0.435}, "equal_relaxation_times": {"field along a": -0.449, "field along c": 0.702, "mean": -0.065}}}, "its_mean_for_equal_paths": {"sign": "All 5 methods with a value have it negative, though they share that assumption.", "range_across_methods_1e-10_m3_C": 0.535, "as_percent_of_their_mean_size": 100.0}, "by_band_in_r²SCAN_for_equal_paths": {"about": "The bands near the Fermi level, upwards in energy, but for those with next to no part. Two that a screw axis sticks together on a face of the zone count as one.", "bands": [{"percent_of_the_conductivity": 24.7, "part_of_the_mean_Hall_coefficient_1e-10_m3_C": 0.688}, {"percent_of_the_conductivity": 53.3, "part_of_the_mean_Hall_coefficient_1e-10_m3_C": -0.952}, {"percent_of_the_conductivity": 22.0, "part_of_the_mean_Hall_coefficient_1e-10_m3_C": -0.153}]}, "magnetoresistance": {"about": "The rise of the resistivity in a field, in % and to no finer than 0.001, for equal paths. It depends only on the field times the path. A mean is over fields and currents along x, y and z. These values have no lab check.", "transverse_mean": {"r²SCAN": {"100 T nm": 0.67, "1000 T nm": 24.0}, "PBEsol": {"100 T nm": 0.67, "1000 T nm": 23.0}, "LAK": {"100 T nm": 0.67, "1000 T nm": 24.0}, "HSE06": {"100 T nm": 0.6, "1000 T nm": 24.0}, "r²SCAN with spin–orbit coupling": {"100 T nm": 2.2, "1000 T nm": 56.0}}, "longitudinal_mean": {"r²SCAN": {"100 T nm": 0.23, "1000 T nm": 5.4}, "PBEsol": {"100 T nm": 0.23, "1000 T nm": 5.4}, "LAK": {"100 T nm": 0.21, "1000 T nm": 5.2}, "HSE06": {"100 T nm": 0.17, "1000 T nm": 4.3}, "r²SCAN with spin–orbit coupling": {"100 T nm": 0.22, "1000 T nm": 4.4}}, "in_r²SCAN_at_100_T_nm": {"field along x": {"current along x": 0.19, "current along y": 0.33, "current along z": 0.85}, "field along y": {"current along x": 0.32, "current along y": 0.21, "current along z": 0.86}, "field along z": {"current along x": 0.84, "current along y": 0.84, "current along z": 0.28}}}, "Fermi_surface": {"r²SCAN": {"rho_lambda_1e-16_ohm_m2": {"along a": 7.67, "along c": 16.6, "mean": 9.35}, "mean_speed_1e5_m_s": 5.2, "ballistic_conductance_1e15_S_m2": {"(0001)": 0.546, "(10-10)": 0.903, "(11-20)": 0.905, "(10-11)": 0.895}}, "PBEsol": {"rho_lambda_1e-16_ohm_m2": {"along a": 7.59, "along c": 15.8, "mean": 9.18}, "mean_speed_1e5_m_s": 5.05, "ballistic_conductance_1e15_S_m2": {"(0001)": 0.564, "(10-10)": 0.916, "(11-20)": 0.918, "(10-11)": 0.908}}, "LAK": {"rho_lambda_1e-16_ohm_m2": {"along a": 7.81, "along c": 17.8, "mean": 9.61}, "mean_speed_1e5_m_s": 5.16, "ballistic_conductance_1e15_S_m2": {"(0001)": 0.519, "(10-10)": 0.884, "(11-20)": 0.885, "(10-11)": 0.875}}, "HSE06": {"rho_lambda_1e-16_ohm_m2": {"along a": 7.89, "along c": 19.6, "mean": 9.85}, "mean_speed_1e5_m_s": 5.93, "ballistic_conductance_1e15_S_m2": {"(0001)": 0.488, "(10-10)": 0.87, "(11-20)": 0.874, "(10-11)": 0.861}}, "r²SCAN with spin–orbit coupling": {"rho_lambda_1e-16_ohm_m2": {"along a": 7.67, "along c": 17.9, "mean": 9.48}, "mean_speed_1e5_m_s": 5.12, "ballistic_conductance_1e15_S_m2": {"(0001)": 0.518, "(10-10)": 0.898, "(11-20)": 0.9, "(10-11)": 0.889}}}, "at_0_K": {"Hall_coefficient_1e-10_m3_C": {"r²SCAN": {"equal_mean_free_paths": {"field along a": -0.659, "field along c": 0.396, "mean": -0.308}, "equal_relaxation_times": {"field along a": -0.487, "field along c": 0.602, "mean": -0.124}}}, "largest_change_of_a_component_with_finer_meshes_and_sheets_in_r²SCAN": {"equal_mean_free_paths": {"1e-10_m3_C": 0.001, "percent_of_the_largest_component": 0.2}, "equal_relaxation_times": {"1e-10_m3_C": 0.001, "percent_of_the_largest_component": 0.2}}}, "copper_calculated_likewise": {"Hall_coefficient_at_295_K_1e-10_m3_C": {"with_the_phonons'_scattering": {"r²SCAN": -0.399, "PBEsol": -0.389, "RPBE": -0.477}, "equal_mean_free_paths": {"r²SCAN": -0.357, "PBEsol": -0.358, "LAK": -0.35, "HSE06": -0.375}, "equal_relaxation_times": {"r²SCAN": -0.452, "PBEsol": -0.453, "LAK": -0.444, "HSE06": -0.472}}, "transverse_magnetoresistance_at_100_T_nm_percent": {"r²SCAN": 0.027, "PBEsol": 0.027, "LAK": 0.027, "HSE06": 0.028}}, "structure_in_r²SCAN": {"conventional_cell": {"lengths_A": [3.0589, 3.0589, 13.0713], "angles_deg": [90.0, 90.0, 120.0]}, "primitive_vectors_A": [[3.0589, 0.0, 0.0], [-1.5295, 2.6491, 0.0], [0.0, 0.0, 13.0713]], "fractional_sites": [["Mo", 0.3333, 0.6667, 0.5889], ["Mo", 0.6667, 0.3333, 0.0889], ["Mo", 0.6667, 0.3333, 0.4111], ["Mo", 0.3333, 0.6667, 0.9111], ["Ga", 0.3333, 0.6667, 0.25], ["Ga", 0.6667, 0.3333, 0.75], ["C", 0.0, 0.0, 0.0], ["C", 0.0, 0.0, 0.5]]}, "notes_on_the_results": {"doubts": ["In HSE06 the program warned of a possible lower state, with a gap or unpaired spins, though true metals can get that warning too. None was searched for.", "The mean Hall coefficient's sign depends on the scattering: r²SCAN's for equal paths is the opposite of that for the phonons' own scattering in r²SCAN, and so may be wrong.", "In r²SCAN its bands' parts of the mean Hall coefficient for equal paths nearly cancel, so unequal scattering could change even its sign.", "In r²SCAN its ρλ differs 2.2-fold between directions, so a polycrystal's Hall coefficient can lie far from this mean."]}, "run_times": ["r²SCAN relaxation of the crystal, with a search for lower electronic states, in our DFT code (8 atoms): 47 s on 32 vCPUs (AMD EPYC).", "r²SCAN Fermi sheets at 295 K, with their orbits in a magnetic field, in our DFT code (8 atoms): 210 s on 16 vCPUs (AMD EPYC 9755).", "r²SCAN Fermi sheets at 0 K, with their orbits in a magnetic field, in our DFT code, 2 runs (8 atoms): 17 to 18 s each on 16 vCPUs (AMD EPYC).", "PBEsol Fermi sheets at 295 K, with their orbits in a magnetic field, in our DFT code (8 atoms): 130 s on 16 vCPUs (Intel Xeon).", "LAK Fermi sheets at 295 K, with their orbits in a magnetic field, in our DFT code (8 atoms): 75 s on 16 vCPUs (Intel Xeon).", "HSE06 Fermi sheets at 295 K, with their orbits in a magnetic field, in our DFT code (8 atoms): 74 s on 16 vCPUs (AMD EPYC).", "r²SCAN with spin–orbit coupling Fermi sheets at 295 K, with their orbits in a magnetic field, in our DFT code (8 atoms): 186 s on 16 vCPUs (AMD EPYC).", "r²SCAN phonons and their Hall coefficient, in our DFT code (8 atoms): 2,403 s on 32 vCPUs (AMD EPYC 9755)."]}